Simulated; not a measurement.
{"formula": "Ta3Mn3N", "space_group": "I4_1md", "property": "magnetic ground state among collinear orders", "method": {"name": "r²SCAN", "program": "dft", "known_error": "On metals of V to Ni other than oxides and halides in our tests, it told rightly whether a magnet has a net moment or is an antiferromagnet in 82 of 96, made strong magnets' net moments 14% too large on average, and gave moments to 13 of 22 that have no magnetic order. Its competing phases and elements may have used one too. Put on one zero, their energies agreed within 0.13 meV per atom in nine of ten, but about one magnetic run in fifty ended in another state."}, "notes": ["The moments are spins alone, and a site's is that within a sphere whose radius is about 0.4 of its atom's shortest bond.", "A label such as Ta3 counts that element's sites, in the structure's order.", "The values with spin–orbit coupling rest on a further run, with no atom moved and the spins started along c. All the others leave it out.", "The polarisation is averaged over about 0.1 eV.", "Moments that are too large can reverse the polarisation's sign, as they do in iron.", "In our tests r²SCAN made most magnetic metals' net moments too large, a few by over half. A weak moment can be several times too large, and even a large one may not be real.", "r²SCAN's large moments on Mn made several metals' volumes over 5% too large in our tests."], "caution": "Some of these results are doubtful; see the notes after them.", "structure": {"cell": {"a": 8.16, "c": 11.522}, "sites": [["Ta", "4a", 0, 0, 0], ["Ta", "4a", 0, 0, 0.3806], ["Ta", "16c", 0.1865, 0.1898, 0.1803], ["Mn", "8b", 0, 0.1686, 0.5961], ["Mn", "8b", 0, 0.2385, 0.813], ["Mn", "8b", 0, 0.3405, 0.0068], ["N", "8b", 0, 0.247, 0.3077]], "relaxed_in": "r²SCAN", "starting_structure": "a calculated one from the Materials Cloud three-dimensional crystals database, as copied in the data set Massive Atomic Diversity"}, "values": {"magnetic_order": "ferrimagnetic", "kind_of_order_is_decided_in_this_method": false, "net_moment_μB_per_formula_unit": 2.64, "magnetisation_T": 0.32, "site_moments_μB": {"Ta3": -0.08, "Ta1": -0.05, "Ta2": -0.2, "Mn2": 2.98, "Mn3": -2.8, "Mn1": 3.09}, "spin_polarisation_at_fermi_level_percent": 22, "with_spin_orbit": {"sizes_of_spin_moments_μB": {"Ta": {"from": 0.05, "to": 0.2}, "Mn": {"from": 2.8, "to": 3.09}}, "net_spin_moment_μB_per_formula_unit": 2.67}, "without_it_on_the_same_k_points": {"sizes_of_spin_moments_μB": {"Ta": {"from": 0.05, "to": 0.2}, "Mn": {"from": 2.8, "to": 3.09}}, "net_spin_moment_μB_per_formula_unit": 2.65}, "list_of_orders": [{"order": "spins opposed in 2/3 of the Mn–Mn pairs at 2.48 Å, 2/3 at 2.66 Å and 2/3 at 4.20 Å", "energy_meV_per_magnetic_atom": -100}, {"order": "the ground state's order (spins opposed in half of the Mn–Mn pairs at 2.48 Å, 2/3 at 2.66 Å and 1/3 at 4.20 Å)", "energy_meV_per_magnetic_atom": -90}, {"order": "spins opposed in 2/3 of the Mn–Mn pairs at 2.48 Å, 2/3 at 2.66 Å and 1/3 at 4.20 Å", "energy_meV_per_magnetic_atom": -86}, {"order": "spins opposed in half of the Mn–Mn pairs at 2.48 Å, none at 2.66 Å and all at 4.20 Å", "energy_meV_per_magnetic_atom": -61}, {"order": "spins opposed in all of the Mn–Mn pairs at 2.48 Å, none at 2.66 Å and none at 4.20 Å", "energy_meV_per_magnetic_atom": -27}, {"order": "parallel spins", "energy_meV_per_magnetic_atom": 0}]}, "ground_state": {"method": "r²SCAN", "program": "dft", "energy_above_hull_meV_per_atom": 0}, "notes_on_the_results": {"notes": ["By their coarse meshes of k-points, the list's energies can be several meV off.", "The crystal's relaxation began in space group Fd-3m with 28 atoms in the primitive cell, and didn't keep that symmetry.", "The magnetic order is undecided, since the runs disagree on how the lowest states rank. One of them has opposed spins and no net moment, and the values are for another. Spins are opposed in all of the Mn2–Mn3 pairs at 2.38 Å and in all at 2.43 Å.", "This is the lowest state found from 41 collinear starts. The list's distances and energies, per Mn, are from rougher runs with fewer k-points, on one structure close to the final one. With the two compared states relaxed and with the full k-points, this state lies 60 meV per Mn below parallel spins. The order that is lowest in the list has no final run to set against this one, so the pattern of the opposed spins is in doubt. The list leaves out further states, from −46 up."]}}